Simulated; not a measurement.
{"formula": "YSn3Se6", "space_group": "P2_1/m", "property": "Bader charges", "method": {"name": "r²SCAN+rVV10, with Bader's analysis of the density", "program": "our DFT code", "known_error": "In our tests on over 100 crystals, our DFT code's and VASP's mean charges of an element differed by 0.01 e in the median, and by about 0.3 e at most, in perchlorates, where our DFT code's match a calculation with all the electrons."}, "notes": ["Sites are numbered by element in the order of the structure's list, and are given only where an element's atoms differ by 0.05 e or more.", "A Bader charge is not an oxidation state: in a salt it's usually smaller, and in an alloy it also counts how the atoms share the space.", "Our own script averages the atoms' charges, and gives any maximum of the density on a bond between two like atoms of a non-metal or metalloid to those atoms.", "Electrons between the atoms, as in an electride, count as an atom's unless the density has a maximum there.", "The values leave out spin–orbit coupling."], "caution": "The crystal's structure or ground state is in some doubt; see the notes after the results.", "values": {"mean_charges_e": {"Y": 1.93, "Sn": 1.1, "Se": -0.87}, "charges_of_unlike_sites_e": {"Sn1": 0.94, "Sn2": 1.21, "Sn3": 1.14, "Se1": -0.71, "Se2": -0.82, "Se3": -0.73, "Se4": -0.94, "Se5": -1.0, "Se6": -1.03}, "mean_basin_volumes_Å3": {"Y": 15.3, "Sn": 20.7, "Se": 30.4}}, "structure": {"cell": {"a": 11.86, "b": 3.981, "c": 11.993, "beta": 113.32}, "sites": [["Y", "2e", 0.2071, 0.25, 0.0549], ["Sn", "2e", 0.3528, 0.25, 0.4757], ["Sn", "2e", 0.6216, 0.25, 0.161], ["Sn", "2e", 0.9494, 0.25, 0.7105], ["Se", "2e", 0.1193, 0.25, 0.4634], ["Se", "2e", 0.2175, 0.25, 0.7987], ["Se", "2e", 0.5588, 0.25, 0.3503], ["Se", "2e", 0.5951, 0.25, 0.9309], ["Se", "2e", 0.7446, 0.25, 0.7523], ["Se", "2e", 0.9732, 0.25, 0.0975]], "relaxed_in": "r²SCAN+rVV10", "starting_structure": "a calculated one from the Alexandria database"}, "ground_state": {"method": "r²SCAN+rVV10", "program": "our DFT code", "energy_above_hull_meV_per_atom": 70, "magnetic_order": "none"}, "notes_on_the_results": {"notes": ["The remaining notes are on the crystal's structure and ground state.", "The crystal's relaxation moved far from the starting structure."]}, "run_times": {"this_property": ["Our DFT code, r²SCAN+rVV10 single point with Bader charges (20 atoms, 168 k-points): 38 s on 16 vCPUs (Intel Xeon)."]}}